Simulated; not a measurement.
{"series": "on α-cristobalite SiO₂(101) with 4.9 single silanols per nm²: first M(iPr-amd)₂ binds at O–H and loses iPr-amd as HiPr-amd; and in this step N₂H₄ replaces the grafted group's iPr-amd with NHNH₂, releasing HiPr-amd", "what_changes": "the central atom M", "about": "These values are gathered from the members' own records, and the series may have further members that aren't given here. A pair of members is compared in the methods that have both. The methods disagree on it if two put it in opposite orders, each by more than any stated margin, and it's otherwise too close to tell if one is within that margin. Signs are counted likewise. A percentage is null where the mean size is within the margin. Agreement between methods doesn't show that they're right.", "quantities": [{"quantity": "the barrier from the lowest earlier minimum on the surface to the saddle, in eV", "methods_and_checks": ["Plane-wave PAW DFT on slabs in the DFT code, with no zero-point terms. A learned potential proposed the structures, r²SCAN+rVV10 converged them, and any other method is a single point on those. This sort of step missed our check against measurements. Against 4 measured apparent activation energies, of silanes with silica's OH and of water with Al–CH₃, with zero-point terms added, r²SCAN+rVV10 was off by 0.27 eV on average (31% of their mean size), and too low in 2. On the same structures the error was 0.26 eV (30%) in HSE06-D3(BJ), 0.28 eV (33%) in rev-vdW-DF2, 0.48 eV (56%) in RPBE. Of 5 differences over 0.3 eV between those cases, r²SCAN+rVV10 had the right sign in 3, and was off by 0.45 eV (55%) on average. One reference was measured in supercritical CO₂, and one is our slope through two measured rates. No barrier of a metal precursor, or on a nitride, was checked. As a rough test of energies, one molecule's ligand exchanges in r²SCAN+rVV10 released this share of a whole cycle's measured heat, which includes the film's condensation: 72% for Al₂O₃. RPBE has no dispersion term, so can put a state that dispersion binds, as it does a large adsorbed molecule, far too high. The methods' agreement is therefore also counted without it."], "members": [{"member": "Co", "note": "Its own record lists a doubt. ", "r²SCAN+rVV10": 0.4, "HSE06-D3(BJ)": 0.44, "rev-vdW-DF2": 0.32, "RPBE": 0.25, "ωB97M-V": 0.59}, {"member": "Fe", "note": "No path was found."}, {"member": "Mn", "note": "Its own record lists a doubt.", "r²SCAN+rVV10": 0.7, "HSE06-D3(BJ)": 0.77, "rev-vdW-DF2": 0.62, "RPBE": 0.42, "ωB97M-V": 0.87}, {"member": "Ni", "note": "Its own record lists a doubt. Its path was built on a form of the surface that lies above the prepared one, by 0.19 eV in r²SCAN+rVV10. Its path starts with a bond already parted, so its barrier may be only a later part's. Its largest rise ends at a product far above its lowest.", "r²SCAN+rVV10": 0.95, "HSE06-D3(BJ)": 0.95, "rev-vdW-DF2": 0.82, "RPBE": 0.56, "ωB97M-V": 1.14}], "agreement": {"margin": 0.03, "all methods but RPBE": {"on_each_member's_sign": {"agree": 3, "disagree": 0}, "on_each_pair's_order": {"agree": 3, "disagree": 0}}, "all methods": {"on_each_member's_sign": {"agree": 3, "disagree": 0}, "on_each_pair's_order": {"agree": 3, "disagree": 0}}, "HSE06-D3(BJ) against r²SCAN+rVV10": {"on_each_member's_sign": {"agree": 3, "disagree": 0}, "on_each_pair's_order": {"agree": 3, "disagree": 0}, "mean_difference": 0.0367, "mean_absolute_difference_as_percent_of_the_mean_size": 5.4, "mean_absolute_difference_in_changes_between_members_as_percent_of_their_mean_size": 12.7}, "rev-vdW-DF2 against r²SCAN+rVV10": {"on_each_member's_sign": {"agree": 3, "disagree": 0}, "on_each_pair's_order": {"agree": 3, "disagree": 0}, "mean_difference": -0.0967, "mean_absolute_difference_as_percent_of_the_mean_size": 14.1, "mean_absolute_difference_in_changes_between_members_as_percent_of_their_mean_size": 9.1}, "ωB97M-V against r²SCAN+rVV10": {"on_each_member's_sign": {"agree": 3, "disagree": 0}, "on_each_pair's_order": {"agree": 3, "disagree": 0}, "mean_difference": 0.183, "mean_absolute_difference_as_percent_of_the_mean_size": 26.8, "mean_absolute_difference_in_changes_between_members_as_percent_of_their_mean_size": 3.6}, "RPBE against r²SCAN+rVV10": {"on_each_member's_sign": {"agree": 3, "disagree": 0}, "on_each_pair's_order": {"agree": 3, "disagree": 0}, "mean_difference": -0.273, "mean_absolute_difference_as_percent_of_the_mean_size": 40.0, "mean_absolute_difference_in_changes_between_members_as_percent_of_their_mean_size": 43.6}}}, {"quantity": "the largest rise on the whole way from the reactants to the products, any desorption included, in eV", "methods_and_checks": ["Plane-wave PAW DFT on slabs in the DFT code, with no zero-point terms. A learned potential proposed the structures, r²SCAN+rVV10 converged them, and any other method is a single point on those. This sort of step missed our check against measurements. Against 4 measured apparent activation energies, of silanes with silica's OH and of water with Al–CH₃, with zero-point terms added, r²SCAN+rVV10 was off by 0.27 eV on average (31% of their mean size), and too low in 2. On the same structures the error was 0.26 eV (30%) in HSE06-D3(BJ), 0.28 eV (33%) in rev-vdW-DF2, 0.48 eV (56%) in RPBE. Of 5 differences over 0.3 eV between those cases, r²SCAN+rVV10 had the right sign in 3, and was off by 0.45 eV (55%) on average. One reference was measured in supercritical CO₂, and one is our slope through two measured rates. No barrier of a metal precursor, or on a nitride, was checked. As a rough test of energies, one molecule's ligand exchanges in r²SCAN+rVV10 released this share of a whole cycle's measured heat, which includes the film's condensation: 72% for Al₂O₃. RPBE has no dispersion term, so can put a state that dispersion binds, as it does a large adsorbed molecule, far too high. The methods' agreement is therefore also counted without it."], "members": [{"member": "Co", "note": "Its own record lists a doubt. ", "r²SCAN+rVV10": 1.94, "HSE06-D3(BJ)": 1.96, "rev-vdW-DF2": 1.61, "RPBE": 0.26, "ωB97M-V": 2.11}, {"member": "Fe", "note": "No path was found."}, {"member": "Mn", "note": "Its own record lists a doubt.", "r²SCAN+rVV10": 1.96, "HSE06-D3(BJ)": 2.0, "rev-vdW-DF2": 1.77, "RPBE": 0.64, "ωB97M-V": 2.0}, {"member": "Ni", "note": "Its own record lists a doubt. Its path was built on a form of the surface that lies above the prepared one, by 0.19 eV in r²SCAN+rVV10. Its path starts with a bond already parted, so its barrier may be only a later part's. Its largest rise ends at a product far above its lowest.", "r²SCAN+rVV10": 2.69, "HSE06-D3(BJ)": 2.57, "rev-vdW-DF2": 2.4, "RPBE": 0.82, "ωB97M-V": 2.79}], "agreement": {"margin": 0.03, "all methods but RPBE": {"on_each_member's_sign": {"agree": 3, "disagree": 0}, "on_each_pair's_order": {"agree": 2, "disagree": 1}}, "all methods": {"on_each_member's_sign": {"agree": 3, "disagree": 0}, "on_each_pair's_order": {"agree": 2, "disagree": 1}}, "HSE06-D3(BJ) against r²SCAN+rVV10": {"on_each_member's_sign": {"agree": 3, "disagree": 0}, "on_each_pair's_order": {"agree": 2, "disagree": 0, "too_close_to_tell": 1}, "mean_difference": -0.02, "mean_absolute_difference_as_percent_of_the_mean_size": 2.7, "mean_absolute_difference_in_changes_between_members_as_percent_of_their_mean_size": 21.3}, "rev-vdW-DF2 against r²SCAN+rVV10": {"on_each_member's_sign": {"agree": 3, "disagree": 0}, "on_each_pair's_order": {"agree": 2, "disagree": 0, "too_close_to_tell": 1}, "mean_difference": -0.27, "mean_absolute_difference_as_percent_of_the_mean_size": 12.3, "mean_absolute_difference_in_changes_between_members_as_percent_of_their_mean_size": 18.7}, "ωB97M-V against r²SCAN+rVV10": {"on_each_member's_sign": {"agree": 3, "disagree": 0}, "on_each_pair's_order": {"agree": 2, "disagree": 0, "too_close_to_tell": 1}, "mean_difference": 0.103, "mean_absolute_difference_as_percent_of_the_mean_size": 4.7, "mean_absolute_difference_in_changes_between_members_as_percent_of_their_mean_size": 17.3}, "RPBE against r²SCAN+rVV10": {"on_each_member's_sign": {"agree": 3, "disagree": 0}, "on_each_pair's_order": {"agree": 2, "disagree": 0, "too_close_to_tell": 1}, "mean_difference": -1.62, "mean_absolute_difference_as_percent_of_the_mean_size": 73.9, "mean_absolute_difference_in_changes_between_members_as_percent_of_their_mean_size": 73.3}}}, {"quantity": "the saddle's energy from the gas, in eV", "methods_and_checks": ["Plane-wave PAW DFT on slabs in the DFT code, with no zero-point terms. A learned potential proposed the structures, r²SCAN+rVV10 converged them, and any other method is a single point on those. This sort of step missed our check against measurements. Against 4 measured apparent activation energies, of silanes with silica's OH and of water with Al–CH₃, with zero-point terms added, r²SCAN+rVV10 was off by 0.27 eV on average (31% of their mean size), and too low in 2. On the same structures the error was 0.26 eV (30%) in HSE06-D3(BJ), 0.28 eV (33%) in rev-vdW-DF2, 0.48 eV (56%) in RPBE. Of 5 differences over 0.3 eV between those cases, r²SCAN+rVV10 had the right sign in 3, and was off by 0.45 eV (55%) on average. One reference was measured in supercritical CO₂, and one is our slope through two measured rates. No barrier of a metal precursor, or on a nitride, was checked. As a rough test of energies, one molecule's ligand exchanges in r²SCAN+rVV10 released this share of a whole cycle's measured heat, which includes the film's condensation: 72% for Al₂O₃. RPBE has no dispersion term, so can put a state that dispersion binds, as it does a large adsorbed molecule, far too high. The methods' agreement is therefore also counted without it."], "members": [{"member": "Co", "note": "Its own record lists a doubt. ", "r²SCAN+rVV10": -0.82, "HSE06-D3(BJ)": -0.68, "rev-vdW-DF2": -0.74, "RPBE": -0.15, "ωB97M-V": -0.55}, {"member": "Fe", "note": "No path was found."}, {"member": "Mn", "note": "Its own record lists a doubt.", "r²SCAN+rVV10": -0.48, "HSE06-D3(BJ)": -0.37, "rev-vdW-DF2": -0.47, "RPBE": -0.14, "ωB97M-V": -0.26}, {"member": "Ni", "note": "Its own record lists a doubt. Its path was built on a form of the surface that lies above the prepared one, by 0.19 eV in r²SCAN+rVV10. Its path starts with a bond already parted, so its barrier may be only a later part's. Its largest rise ends at a product far above its lowest.", "r²SCAN+rVV10": -0.42, "HSE06-D3(BJ)": -0.03, "rev-vdW-DF2": -0.97, "RPBE": -0.23, "ωB97M-V": 0.03}], "agreement": {"margin": 0.03, "all methods but RPBE": {"on_each_member's_sign": {"agree": 2, "disagree": 0, "too_close_to_tell": 1}, "on_each_pair's_order": {"agree": 1, "disagree": 2}}, "all methods": {"on_each_member's_sign": {"agree": 2, "disagree": 0, "too_close_to_tell": 1}, "on_each_pair's_order": {"agree": 0, "disagree": 2, "too_close_to_tell": 1}}, "HSE06-D3(BJ) against r²SCAN+rVV10": {"on_each_member's_sign": {"agree": 2, "disagree": 0, "too_close_to_tell": 1}, "on_each_pair's_order": {"agree": 3, "disagree": 0}, "mean_difference": 0.213, "mean_absolute_difference_as_percent_of_the_mean_size": 37.2, "mean_absolute_difference_in_changes_between_members_as_percent_of_their_mean_size": 70.0}, "rev-vdW-DF2 against r²SCAN+rVV10": {"on_each_member's_sign": {"agree": 3, "disagree": 0}, "on_each_pair's_order": {"agree": 1, "disagree": 2}, "mean_difference": -0.153, "mean_absolute_difference_as_percent_of_the_mean_size": 37.2, "mean_absolute_difference_in_changes_between_members_as_percent_of_their_mean_size": 157.5}, "ωB97M-V against r²SCAN+rVV10": {"on_each_member's_sign": {"agree": 2, "disagree": 0, "too_close_to_tell": 1}, "on_each_pair's_order": {"agree": 3, "disagree": 0}, "mean_difference": 0.313, "mean_absolute_difference_as_percent_of_the_mean_size": 54.7, "mean_absolute_difference_in_changes_between_members_as_percent_of_their_mean_size": 57.5}, "RPBE against r²SCAN+rVV10": {"on_each_member's_sign": {"agree": 3, "disagree": 0}, "on_each_pair's_order": {"agree": 0, "disagree": 2, "too_close_to_tell": 1}, "mean_difference": 0.4, "mean_absolute_difference_as_percent_of_the_mean_size": 69.8, "mean_absolute_difference_in_changes_between_members_as_percent_of_their_mean_size": 120.0}}}, {"quantity": "the adsorption energy, in eV", "methods_and_checks": ["Plane-wave PAW DFT on slabs in the DFT code, with no zero-point terms. A learned potential proposed the structures, r²SCAN+rVV10 converged them, and any other method is a single point on those. This sort of step missed our check against measurements. Against 4 measured apparent activation energies, of silanes with silica's OH and of water with Al–CH₃, with zero-point terms added, r²SCAN+rVV10 was off by 0.27 eV on average (31% of their mean size), and too low in 2. On the same structures the error was 0.26 eV (30%) in HSE06-D3(BJ), 0.28 eV (33%) in rev-vdW-DF2, 0.48 eV (56%) in RPBE. Of 5 differences over 0.3 eV between those cases, r²SCAN+rVV10 had the right sign in 3, and was off by 0.45 eV (55%) on average. One reference was measured in supercritical CO₂, and one is our slope through two measured rates. No barrier of a metal precursor, or on a nitride, was checked. As a rough test of energies, one molecule's ligand exchanges in r²SCAN+rVV10 released this share of a whole cycle's measured heat, which includes the film's condensation: 72% for Al₂O₃. RPBE has no dispersion term, so can put a state that dispersion binds, as it does a large adsorbed molecule, far too high. The methods' agreement is therefore also counted without it."], "members": [{"member": "Co", "note": "Its own record lists a doubt. ", "r²SCAN+rVV10": -1.21, "HSE06-D3(BJ)": -1.12, "rev-vdW-DF2": -1.06, "RPBE": -0.4, "ωB97M-V": -1.14}, {"member": "Fe", "r²SCAN+rVV10": -1.15, "HSE06-D3(BJ)": -1.1, "rev-vdW-DF2": -1.03, "RPBE": -0.53, "ωB97M-V": -1.09}, {"member": "Mn", "note": "Its own record lists a doubt.", "r²SCAN+rVV10": -1.18, "HSE06-D3(BJ)": -1.15, "rev-vdW-DF2": -1.09, "RPBE": -0.56, "ωB97M-V": -1.12}, {"member": "Ni", "note": "Its own record lists a doubt. Its path was built on a form of the surface that lies above the prepared one, by 0.19 eV in r²SCAN+rVV10. Its path starts with a bond already parted, so its barrier may be only a later part's. Its largest rise ends at a product far above its lowest.", "r²SCAN+rVV10": -1.36, "HSE06-D3(BJ)": -0.98, "rev-vdW-DF2": -1.79, "RPBE": -0.79, "ωB97M-V": -1.11}], "agreement": {"margin": 0.03, "all methods but RPBE": {"on_each_member's_sign": {"agree": 4, "disagree": 0}, "on_each_pair's_order": {"agree": 0, "disagree": 3, "too_close_to_tell": 3}}, "all methods": {"on_each_member's_sign": {"agree": 4, "disagree": 0}, "on_each_pair's_order": {"agree": 0, "disagree": 4, "too_close_to_tell": 2}}, "HSE06-D3(BJ) against r²SCAN+rVV10": {"on_each_member's_sign": {"agree": 4, "disagree": 0}, "on_each_pair's_order": {"agree": 0, "disagree": 3, "too_close_to_tell": 3}, "mean_difference": 0.137, "mean_absolute_difference_as_percent_of_the_mean_size": 11.2, "mean_absolute_difference_in_changes_between_members_as_percent_of_their_mean_size": 165.2}, "rev-vdW-DF2 against r²SCAN+rVV10": {"on_each_member's_sign": {"agree": 4, "disagree": 0}, "on_each_pair's_order": {"agree": 3, "disagree": 0, "too_close_to_tell": 3}, "mean_difference": -0.0175, "mean_absolute_difference_as_percent_of_the_mean_size": 16.1, "mean_absolute_difference_in_changes_between_members_as_percent_of_their_mean_size": 268.2}, "ωB97M-V against r²SCAN+rVV10": {"on_each_member's_sign": {"agree": 4, "disagree": 0}, "on_each_pair's_order": {"agree": 1, "disagree": 0, "too_close_to_tell": 5}, "mean_difference": 0.11, "mean_absolute_difference_as_percent_of_the_mean_size": 9.0, "mean_absolute_difference_in_changes_between_members_as_percent_of_their_mean_size": 87.9}, "RPBE against r²SCAN+rVV10": {"on_each_member's_sign": {"agree": 4, "disagree": 0}, "on_each_pair's_order": {"agree": 3, "disagree": 1, "too_close_to_tell": 2}, "mean_difference": 0.655, "mean_absolute_difference_as_percent_of_the_mean_size": 53.5, "mean_absolute_difference_in_changes_between_members_as_percent_of_their_mean_size": 109.1}}}, {"quantity": "the reaction energy, in eV", "methods_and_checks": ["Plane-wave PAW DFT on slabs in the DFT code, with no zero-point terms. A learned potential proposed the structures, r²SCAN+rVV10 converged them, and any other method is a single point on those. This sort of step missed our check against measurements. Against 4 measured apparent activation energies, of silanes with silica's OH and of water with Al–CH₃, with zero-point terms added, r²SCAN+rVV10 was off by 0.27 eV on average (31% of their mean size), and too low in 2. On the same structures the error was 0.26 eV (30%) in HSE06-D3(BJ), 0.28 eV (33%) in rev-vdW-DF2, 0.48 eV (56%) in RPBE. Of 5 differences over 0.3 eV between those cases, r²SCAN+rVV10 had the right sign in 3, and was off by 0.45 eV (55%) on average. One reference was measured in supercritical CO₂, and one is our slope through two measured rates. No barrier of a metal precursor, or on a nitride, was checked. As a rough test of energies, one molecule's ligand exchanges in r²SCAN+rVV10 released this share of a whole cycle's measured heat, which includes the film's condensation: 72% for Al₂O₃. RPBE has no dispersion term, so can put a state that dispersion binds, as it does a large adsorbed molecule, far too high. The methods' agreement is therefore also counted without it."], "members": [{"member": "Co", "note": "Its own record lists a doubt. In RPBE another of its products lies lower.", "r²SCAN+rVV10": 0.56, "HSE06-D3(BJ)": 0.72, "rev-vdW-DF2": 0.47, "RPBE": -0.07, "ωB97M-V": 0.77}, {"member": "Fe", "r²SCAN+rVV10": 0.69, "HSE06-D3(BJ)": 0.8, "rev-vdW-DF2": 0.62, "RPBE": 0.02, "ωB97M-V": 0.82}, {"member": "Mn", "note": "Its own record lists a doubt.", "r²SCAN+rVV10": 0.77, "HSE06-D3(BJ)": 0.85, "rev-vdW-DF2": 0.67, "RPBE": 0.08, "ωB97M-V": 0.87}, {"member": "Ni", "note": "Its own record lists a doubt. Its path was built on a form of the surface that lies above the prepared one, by 0.19 eV in r²SCAN+rVV10. Its path starts with a bond already parted, so its barrier may be only a later part's. Its largest rise ends at a product far above its lowest.", "r²SCAN+rVV10": 0.55, "HSE06-D3(BJ)": 0.82, "rev-vdW-DF2": -0.12, "RPBE": -0.43, "ωB97M-V": 0.81}], "agreement": {"margin": 0.03, "all methods but RPBE": {"on_each_member's_sign": {"agree": 3, "disagree": 1}, "on_each_pair's_order": {"agree": 3, "disagree": 1, "too_close_to_tell": 2}}, "all methods": {"on_each_member's_sign": {"agree": 1, "disagree": 2, "too_close_to_tell": 1}, "on_each_pair's_order": {"agree": 3, "disagree": 1, "too_close_to_tell": 2}}, "HSE06-D3(BJ) against r²SCAN+rVV10": {"on_each_member's_sign": {"agree": 4, "disagree": 0}, "on_each_pair's_order": {"agree": 3, "disagree": 0, "too_close_to_tell": 3}, "mean_difference": 0.155, "mean_absolute_difference_as_percent_of_the_mean_size": 24.1, "mean_absolute_difference_in_changes_between_members_as_percent_of_their_mean_size": 78.5}, "rev-vdW-DF2 against r²SCAN+rVV10": {"on_each_member's_sign": {"agree": 3, "disagree": 1}, "on_each_pair's_order": {"agree": 5, "disagree": 0, "too_close_to_tell": 1}, "mean_difference": -0.233, "mean_absolute_difference_as_percent_of_the_mean_size": 36.2, "mean_absolute_difference_in_changes_between_members_as_percent_of_their_mean_size": 229.1}, "ωB97M-V against r²SCAN+rVV10": {"on_each_member's_sign": {"agree": 4, "disagree": 0}, "on_each_pair's_order": {"agree": 4, "disagree": 0, "too_close_to_tell": 2}, "mean_difference": 0.175, "mean_absolute_difference_as_percent_of_the_mean_size": 27.2, "mean_absolute_difference_in_changes_between_members_as_percent_of_their_mean_size": 70.9}, "RPBE against r²SCAN+rVV10": {"on_each_member's_sign": {"agree": 1, "disagree": 2, "too_close_to_tell": 1}, "on_each_pair's_order": {"agree": 5, "disagree": 0, "too_close_to_tell": 1}, "mean_difference": -0.743, "mean_absolute_difference_as_percent_of_the_mean_size": 115.6, "mean_absolute_difference_in_changes_between_members_as_percent_of_their_mean_size": 135.4}}}]}